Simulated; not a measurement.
{"formula": "MgPd2F8", "space_group": "C2/m", "property": "refractive index and optical absorption", "method": {"name": "r²SCAN by independent particles, moved to HSE06's gap, without excitons, local fields, phonons or spin–orbit coupling", "program": "dft", "known_error": "We have no test on magnets, and in our tests on 54 other crystals with direct gaps over 1.2 eV, it missed the refractive index measured below the gap by 3% on average."}, "notes": ["The onsets share the error of HSE06's gap. In our one test on a magnet of a 4d or 5d metal HSE06's gap was about 2 eV wider than the measured one, and in 44 magnetic insulators of 3d metals it missed by 0.7 eV on average.", "The remaining notes are on the crystal's structure and ground state.", "r²SCAN can choose the wrong magnetic order, or give one to a crystal that really has none."], "caution": "Some of these results are doubtful; see the notes after them.", "values": {"refractive_index_at_long_wavelengths": 1.93, "electronic_permittivity": 3.76, "refractive_index_at_589_nm": 2.07, "refractive_index_at_589_nm_by_polarisation": {"perpendicular to the bc plane": 1.82, "along b": 1.84, "along c": 2.55}, "birefringence_at_long_wavelengths": 0.447, "birefringence_at_589_nm": 0.734, "abbe_number": 7.1, "onset_of_direct_absorption_at_1_per_μm_eV": 3.23, "onset_above_band_gap_eV": 0.09, "onset_of_direct_absorption_at_10_per_μm_eV": 3.29, "direct_absorption_at_589_nm_per_μm": 0, "efficiency_of_an_ideal_solar_cell_0.5_μm_thick_by_direct_absorption_percent": 2.6}, "structure": {"cell": {"a": 9.028, "b": 6.631, "c": 4.541, "beta": 94.04}, "sites": [["Mg", "2a", 0, 0, 0], ["Pd", "4i", 0.3753, 0, 0.7499], ["F", "4i", 0.1622, 0, 0.7381], ["F", "4i", 0.404, 0, 0.2487], ["F", "8j", 0.1187, 0.2086, 0.2379]], "relaxed_in": "r²SCAN", "starting_structure": "a calculated one from the Alexandria database"}, "ground_state": {"method": "r²SCAN", "program": "dft", "energy_above_hull_meV_per_atom": 79, "magnetic_order": "antiferromagnetic", "kind_of_order_is_decided_in_this_method": false}, "notes_on_the_results": {"notes": ["Every transition is moved up by 1.84 eV, which makes the least direct gap 3.18 eV, as in HSE06. The band gap in HSE06 is 3.14 eV, and without phonons nothing is absorbed between the two.", "The transition across r²SCAN's least direct gap is weak: its Kane energy 2|p|²/m is 0.01 eV, as a mean over polarisations. The first transition at that point whose mean Kane energy is 1 eV or more lies 0.20 eV higher.", "Some polarisation reaches 1 per μm at 3.21 eV, and at 3.36 eV all of them do, a spread of 0.16 eV. The first polarisation lies at 4° from c and the last at 41° from b, 88° apart.", "Up to 10 eV, the mean ε₂, smoothed by 0.1 eV, has peaks of 12 at 3.4 eV, 1.3 at 4.4 eV and 4.9 at 7.6 eV.", "The mean indices, the absorption, its onsets and the efficiency are from n and k averaged over the three principal polarisations, whose permittivities are the eigenvalues of the complex tensor. The electronic permittivity is the mean of those eigenvalues in the static limit, and so needn't be the mean index squared.", "Sunlight (AM1.5G) offers 1.2 mA/cm² above the band gap of 3.14 eV, of which a film 500 nm thick on a mirror, with no reflection at its front, absorbs 1.0. With only the radiative loss of a perfect absorber with that gap, a film's efficiency would be 2.6%. That is as uncertain as the absorption near the edge.", "The shift exceeds the gap that it corrects, so the strength of the absorption near the edge is uncertain. Where that absorption is strong, the index is uncertain too, even at long wavelengths. In a magnet one shift for all transitions is crude, and those within an ion's own shell, which colour many such crystals, are missing.", "The remaining notes are on the crystal's structure and ground state.", "The magnetic order is undecided, since a start with parallel spins from this structure ends lower.", "Relaxed from the crystal's structure, a start with parallel spins ends as low or lower, so the magnetic order is in doubt.", "Without a U, the gap in r²SCAN of a compound with moments on an open d shell can be several times too narrow."]}, "run_times": {"this_property": ["HSE06 single point with band energies (22 atoms, 36 k-points, bands at 8 k-points, spin-polarised): 61 s on 16 vCPUs (AMD EPYC).", "r²SCAN single point with independent-particle optics (22 atoms, 168 k-points, 84-point k-mesh for the optics, 183 bands, k·p interpolation between the k-points, spin-polarised): 83 s on 16 vCPUs (AMD EPYC).", "r²SCAN single point with independent-particle optics (22 atoms, 168 k-points, 1 k-point for the optics, 48 empty bands, spin-polarised): 52 s on 16 vCPUs (AMD EPYC).", "Together these used 52 vCPU-minutes."]}}